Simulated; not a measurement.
{"title": "First ligand exchange, on α-cristobalite SiO₂(101) with 4.9 single silanols per nm²: Nb(OEt)₅ monomer binds at O–H and loses OEt as EtOH", "sort": "first ligand exchange", "process": "Steps of this sort occur in a precursor's half-cycle of atomic layer deposition. These molecules and this surface are one of many combinations that were calculated for comparison, and need not be a working process.", "equation": "O–H* + Nb(OEt)₅ → O–Nb(OEt)₄* + EtOH", "notation": "A star marks what is bound to the surface. OEt is ethoxo. Nb(OEt)₅ arrives as a monomer. Such compounds can form dimers or chains, and the energies leave out what it takes to part those.", "surface": "α-cristobalite SiO₂(101) with 4.9 single silanols per nm²", "molecules": ["Nb(OEt)₅, pentaethoxoniobium", "EtOH, ethanol"], "series": [{"series": "on several surfaces: Nb(OEt)₅ monomer binds at X–H and loses OEt as EtOH", "what_changes": "the surface", "here": "α-cristobalite SiO₂(101) with 4.9 single silanols per nm²"}, {"series": "on α-cristobalite SiO₂(101) with 4.9 single silanols per nm²: M(OEt)₅ binds at O–H and loses OEt as EtOH", "what_changes": "the central atom M", "here": "Nb (monomer)"}, {"series": "on α-cristobalite SiO₂(101) with 4.9 single silanols per nm²: NbL₅ binds at O–H and loses L as HL", "what_changes": "the ligand L", "here": "OEt (monomer)"}], "method": {"slab": "The slab was cut from the bulk crystal, with two sheets of tetrahedra. Its lowest layers are held at the bulk's places, and their cut bonds are capped with H. Its top was annealed with the learned potential PET-MAD-S 1.6, and r²SCAN+rVV10 then chose among several forms. The cell has r²SCAN+rVV10's own lattice constants. For this record DFT relaxed all but the 40 held atoms of the slab's 112 (Si₃₂H₁₆O₆₄), in a periodic cell of 12.86 by 12.86 Å at 99° (1.63 nm²) that is 27.5 Å high. Any DFT that went into making the slab beforehand, as for its lattice constants, was done in our DFT code, another plane-wave PAW code.", "dft": "Plane-wave PAW DFT in VASP 6.6.1, with a cutoff of 500 eV, the Γ point alone, Gaussian smearing of 0.01 eV and a dipole correction. Each gas is one molecule in a box, at the same cutoff. The PAW datasets are VASP's C_GW_new, H_GW, Nb_sv_GW, O_GW_new and Si, whose projectors are applied in real space on slabs. Structures were converged on r²SCAN+rVV10's own forces, to 0.03 eV/Å unless a doubt says otherwise, by our optimiser, in which a learned potential only chooses the next point. Each energy is then a single point from a fresh start, with its total moment held at a whole number. Where a closed shell on a slab had orbitals that polarise easily, or a narrow gap, a start with opposed moments was tried too, and a triplet if that won, if the gap was narrow or, in r²SCAN+rVV10, if one atom had filled and empty levels close together. A molecule with a small gap was tried at other total moments. Other methods began from r²SCAN+rVV10's moments, and on a slab kept an open shell's total. The lowest state is given, and that search can miss a lower one. The values in HSE06-D3(BJ), rev-vdW-DF2 and RPBE are such single points on r²SCAN+rVV10's structures, and not those methods' own minima or saddles. RPBE has no dispersion term, so can put a state that dispersion binds, as it does a large adsorbed molecule, far too high. Short launches in RPBE start each run, seed its spins, and print the charges of r²SCAN+rVV10's orbitals, which they then hold still. Their energies and forces, of which VASP can warn, aren't used.", "search": "Paths were searched with the potential PET-MAD (PET-MAD-S 1.6, learned from r²SCAN without spin), with D3(BJ) added. From 16 choices of reacting atoms it relaxed 233 poses with the bonds half made, tried to climb from 33 of them to saddles, and drove the bonds from 20 other starts, and found 46 paths, repeats included. The choices were of these sorts: at an OH bonded to one Si, with that group's own hydrogen; at an OH bonded to one Si, with the proton of a neighbour, an OH bonded to one Si; at an OH bonded to one Si, with that group's own hydrogen, from a start that also touches an OH bonded to one Si. A second learned potential made 192 further searches for saddles and relaxed 200 poses of the adsorbed gas. 9 of the lowest paths were then tried in DFT. The record gives one that runs downhill from the gas if there is one, and otherwise the lowest, preferring those without side reactions. Each saddle has a negative curvature in DFT, and was followed down on both sides. A lower path, or another reaction altogether, may exist. Any barrier between the gas and the path's start wasn't searched for in DFT.", "clusters": "A value “on a cluster” is the slab's in HSE06-D3(BJ), plus the named method's less HSE06-D3(BJ)'s on C10H33NbO7Si2, which is cut from each structure around the reacting atoms, with H on its 6 cut bonds. A gas is its own cluster. Those runs are PySCF's, all-electron and scalar-relativistic (X2C), with density fitting and no counterpoise correction. The functionals are in x2c-TZVPPall with added diffuse functions, and the VV10 and rVV10 terms are evaluated on densities that were converged without them. Whatever the cluster leaves out, such as most of a molecule's binding by dispersion, stays the hybrid's. As a test of the cut, the change from r²SCAN+rVV10 to HSE06-D3(BJ) in the reaction energy differs by 0.13 eV between cluster and slab, or 14% of that value. In six other cases, ωB97M-V's values on a cluster lay a mean 0.07 eV (6%) from its values on the whole slab in our DFT code, mostly binding more, and 0.19 eV (25%) for one adsorption.", "zero_point_terms": "They are harmonic, from the vibrations of 15 atoms at and around the reacting bonds, with all the others held. Each is for r²SCAN+rVV10's own states, and needn't suit a method whose value is between others. None is given for a value whose free molecule isn't wholly among those atoms. DFT's are from central differences of 0.03 Å, which soften the turning of an X–H, so that a free H₂'s or HF's reads up to about 200i cm⁻¹. "}, "known_errors": ["This sort of step missed our check against measurements. Against 4 measured apparent activation energies, of silanes with silica's OH and of water with Al–CH₃, with zero-point terms added, r²SCAN+rVV10 was off by 0.27 eV on average (31% of their mean size), and too low in 2. On the same structures the error was 0.26 eV (30%) in HSE06-D3(BJ), 0.28 eV (33%) in rev-vdW-DF2, 0.48 eV (56%) in RPBE. Of 5 differences over 0.3 eV between those cases, r²SCAN+rVV10 had the right sign in 3, and was off by 0.45 eV (55%) on average. One reference was measured in supercritical CO₂, and one is our slope through two measured rates. No barrier of a metal precursor, or on a nitride, was checked. As a rough test of energies, one molecule's ligand exchanges in r²SCAN+rVV10 released this share of a whole cycle's measured heat, which includes the film's condensation: 72% for Al₂O₃. These checks, and any counts of repeated searches, are from calculations in our DFT code, another code. On our DFT code's structures for 81 cases, VASP's barriers and energies differed from that code's by a mean 0.016 eV in r²SCAN+rVV10 (1.4% of their mean size), by 0.009 eV or less in HSE06-D3(BJ) and RPBE (under 1%), and by 0.031 eV in rev-vdW-DF2 (3%). In the 38 quickest of 64 cases that were repeated whole, r²SCAN+rVV10's values differed by a median 0.013 eV (1%). But three of those searches ended with another path or site, and had values up to fourfold, or 1.5 eV, apart.", "In 97 random steps of this kind, searched with one potential, a second search with twice the tries found a path more than 0.1 eV lower, or one with no barrier, in 16, where barriers averaged 0.9 eV. Three slower ones hadn't ended, and neither search can find a mechanism that wasn't among its routes.", "In our DFT code, a finer k-mesh moved barriers and reaction energies by under 0.01 eV on average (under 1%), and by 0.17 eV at most.", "Energies are electronic ones, extrapolated to no smearing, with no zero-point, thermal or entropy terms and no spin–orbit coupling. They hold for this slab and coverage, and the slab's size wasn't varied for this case."], "reacting_bonds": {"site_and_mechanism": "at an OH bonded to one Si, with the proton of a neighbour, an OH bonded to one Si", "bonds_to_form": ["H101–O124", "Nb113–O105"], "bonds_to_break": ["O97–H101"], "pairs_that_the_search_drew_together": ["H109–O97"], "bonds_free_to_break_or_stay": ["Nb113–O124", "O105–H109"]}, "outcome": "Two saddles were found on the path. The path's largest rise is from the path's end to the products apart.", "values": [{"quantity": "barrier", "definition": "The energy of saddle 1 less that of the path's start. It's the path's largest rise from a minimum to a later saddle. In RPBE, another of the path's saddles or minima gives a larger value, which is the one given.", "eV": {"r²SCAN+rVV10": 0.03, "HSE06-D3(BJ)": 0.03, "rev-vdW-DF2": 0.02, "RPBE": 0.13, "ωB97M-V on a cluster": 0.08}, "agreement": "The slab's 3 methods with dispersion span 0.01 eV.", "zero_point_term_to_add_eV": {"r²SCAN+rVV10": -0.08}}, {"quantity": "saddle's energy from the gas", "definition": "The energy of saddle 1 less that of the reactants apart. It's negative where the saddle lies below the gas's level. In RPBE, another of the path's saddles or minima gives a larger value, which is the one given.", "eV": {"r²SCAN+rVV10": -1.57, "HSE06-D3(BJ)": -1.52, "rev-vdW-DF2": -1.43, "RPBE": 0.5, "ωB97M-V on a cluster": -1.53}, "agreement": "The slab's 3 methods with dispersion agree on the sign, and span 0.14 eV, or 9% of r²SCAN+rVV10's value. RPBE, without dispersion, has the opposite sign to r²SCAN+rVV10."}, {"quantity": "reverse barrier", "definition": "The energy of saddle 1 less that of the path's end. It's the largest such rise on the way back from the path's end. In RPBE, another of the path's saddles or minima gives a larger value, which is the one given.", "eV": {"r²SCAN+rVV10": 0.39, "HSE06-D3(BJ)": 0.43, "rev-vdW-DF2": 0.33, "RPBE": 0.48, "ωB97M-V on a cluster": 0.52}, "agreement": "The slab's 3 methods with dispersion span 0.10 eV, or 26% of r²SCAN+rVV10's value.", "zero_point_term_to_add_eV": {"r²SCAN+rVV10": -0.14}}, {"quantity": "largest rise", "definition": "Each method's own largest rise from one state to a later one, between the reactants and the products, among the states that it calculated. In r²SCAN+rVV10 it's from the path's end to the products apart.", "eV": {"r²SCAN+rVV10": 1.03, "HSE06-D3(BJ)": 0.88, "rev-vdW-DF2": 0.96, "RPBE": 0.5, "ωB97M-V on a cluster": 0.98}, "agreement": "The slab's 3 methods with dispersion span 0.15 eV, or 15% of r²SCAN+rVV10's value."}, {"quantity": "adsorption energy", "definition": "The energy of the path's start less that of the reactants apart. It's negative where the gas binds, before it reacts. Only places near the reacting sites were searched.", "eV": {"r²SCAN+rVV10": -1.6, "HSE06-D3(BJ)": -1.55, "rev-vdW-DF2": -1.45, "RPBE": 0.37, "ωB97M-V on a cluster": -1.61}, "agreement": "The slab's 3 methods with dispersion agree on the sign, and span 0.15 eV, or 9% of r²SCAN+rVV10's value. RPBE, without dispersion, has the opposite sign to r²SCAN+rVV10."}, {"quantity": "reaction energy", "definition": "The energy of the products apart less that of the reactants apart. It's negative where the step releases energy. The surface after was relaxed from this path's end, and may not be in its lowest form.", "eV": {"r²SCAN+rVV10": -0.93, "HSE06-D3(BJ)": -1.07, "rev-vdW-DF2": -0.81, "RPBE": -0.02, "ωB97M-V on a cluster": -1.07}, "agreement": "The slab's 3 methods with dispersion agree on the sign, and span 0.26 eV, or 28% of r²SCAN+rVV10's value."}, {"quantity": "reaction energy to the lowest product found", "definition": "The same equation's energy, to the lowest product of a separate search over sites and conformers, which a learned potential proposed and DFT relaxed. No path to that product was calculated. This case's series take this value. Its route or site, before it relaxed: at an OH bonded to one Si, with that group's own hydrogen, from a start that also touches an OH bonded to one Si. In it O98 is bonded to Si74 and Nb113; O105 is bonded to H109, Si81 and Nb113; Nb113 is bonded to O124, O132, O148, O98, O140 and O105. It's the lower of the two in r²SCAN+rVV10, but in RPBE the product of the plain reaction energy lies lower.", "eV": {"r²SCAN+rVV10": -1.39, "HSE06-D3(BJ)": -1.4, "rev-vdW-DF2": -1.22, "RPBE": 0.23}, "agreement": "The slab's 3 methods with dispersion agree on the sign, and span 0.18 eV, or 13% of r²SCAN+rVV10's value. RPBE, without dispersion, has the opposite sign to r²SCAN+rVV10."}, {"quantity": "reaction energy before anything leaves", "definition": "The energy of the path's end less that of the reactants apart.", "eV": {"r²SCAN+rVV10": -1.96, "HSE06-D3(BJ)": -1.95, "rev-vdW-DF2": -1.77, "RPBE": 0.02, "ωB97M-V on a cluster": -2.06}, "agreement": "The slab's 3 methods with dispersion agree on the sign, and span 0.19 eV, or 10% of r²SCAN+rVV10's value."}, {"quantity": "desorption energy of what leaves", "definition": "The energy of the products apart less that of the path's end. It includes the surface's relaxation afterwards, and no barrier to it was searched for.", "eV": {"r²SCAN+rVV10": 1.03, "HSE06-D3(BJ)": 0.88, "rev-vdW-DF2": 0.96, "RPBE": -0.04, "ωB97M-V on a cluster": 0.98}, "agreement": "The slab's 3 methods with dispersion agree on the sign, and span 0.15 eV, or 15% of r²SCAN+rVV10's value. RPBE, without dispersion, has the opposite sign to r²SCAN+rVV10."}], "rate_constants": {"about": "log₁₀ of rates in s⁻¹ over one saddle at one site, by harmonic transition-state theory. Each takes its method's energies, and r²SCAN+rVV10's quantum vibrations of the atoms that the zero-point terms cover, with those under 50 cm⁻¹ raised to that. The spread is that of the methods with dispersion. It isn't the whole error, since tunnelling, other paths, anharmonic motion and the other atoms' entropy are left out. None is given where a barrier is too low for the theory, or from a molecule that the method binds by under 3kT. They haven't been checked against measurements, and aren't rates of growth or etching.", "tables": [{"of": "Backwards from the path's end over saddle 1. The molecule can desorb instead, so this doesn't rank gases by how readily they react.", "rates": [{"celsius": 100, "log10_per_second": {"r²SCAN+rVV10": 9.2, "HSE06-D3(BJ)": 8.6, "rev-vdW-DF2": 10.0, "RPBE": null, "ωB97M-V on a cluster": 7.4}, "spread_in_decades": 2.6}, {"celsius": 200, "log10_per_second": {"r²SCAN+rVV10": 9.9, "HSE06-D3(BJ)": 9.4, "rev-vdW-DF2": 10.5, "RPBE": null, "ωB97M-V on a cluster": 8.5}, "spread_in_decades": 2.0}, {"celsius": 300, "log10_per_second": {"r²SCAN+rVV10": 10.4, "HSE06-D3(BJ)": 10.0, "rev-vdW-DF2": 10.9, "RPBE": null, "ωB97M-V on a cluster": 9.2}, "spread_in_decades": 1.7}, {"celsius": 400, "log10_per_second": {"r²SCAN+rVV10": 10.7, "HSE06-D3(BJ)": 10.4, "rev-vdW-DF2": 11.1, "RPBE": null, "ωB97M-V on a cluster": 9.7}, "spread_in_decades": 1.4}]}]}, "notes": ["Where two minima follow each other on the path, the saddle between them wasn't located. They can differ in conformation or in bonding.", "HSE06-D3(BJ)'s exact exchange is on VASP's coarser grid (PRECFOCK = Fast). "], "states": {"about": "All of these are r²SCAN+rVV10's, unless a key names another method. An atom's number is its place in the cell, and a bonded neighbour is any atom within about 1.3 times the sum of the covalent radii, which at a saddle can be a mere contact. Energies count from the surface before the step, with any arriving gas far away. An imaginary wavenumber is from DFT's curvature along a direction that the optimiser's model gave, so its size is roughly a lower limit. Stiff vibrations are the harmonic ones above 1300 cm⁻¹, of the atoms around the reacting bonds alone. A slab's gap and edges are those of the whole thin slab at its k-points, surface states and underside included, so they aren't the material's own. Where a molecule has no bound empty level, its LUMO is a state of its box. The dipole is the whole cell's, and is positive where its positive end is on top. Bader's charges are from VASP's smooth valence density, in basins that critic2 found, and in tests lay up to 0.23 e from those of our DFT code (about 6% of Si's, and 10% of H's). ", "in_order": [{"state": "the surface before the step", "is": "a minimum", "lengths_Å": {"O97–H101": 0.97, "H109–O97": 2.54, "O105–H109": 0.96}, "stiff_vibrations_per_cm": [3697, 3773], "bonded_neighbours_Å": {"O97": "H101 0.97, Si73 1.63", "H101": "O97 0.97", "O105": "H109 0.96, Si81 1.63", "H109": "O105 0.96"}, "bader_charges_e": {"O97": -1.53, "H101": 0.72, "O105": -1.49, "H109": 0.69}, "gap_eV": {"r²SCAN+rVV10": 6.71, "HSE06-D3(BJ)": 7.75}, "band_edges_from_the_vacuum_eV": {"r²SCAN+rVV10": {"highest_filled": -8.31, "lowest_empty": -1.6}, "HSE06-D3(BJ)": {"highest_filled": -9.2, "lowest_empty": -1.44}}, "dipole_e_Å": -0.1}, {"state": "the arriving gas", "is": "a molecule of NbC₁₀H₂₅O₅", "lengths_Å": {"Nb113–O124": 1.92}, "stiff_vibrations_per_cm": [1369, 1489, 2965, 3002], "bonded_neighbours_Å": {"Nb113": "O140 1.90, O148 1.91, O124 1.92, O132 1.93, O116 1.93", "O124": "C123 1.40, Nb113 1.92"}, "bader_charges_e": {"Nb113": 2.77, "O124": -1.16}, "homo_lumo_gap_eV": {"r²SCAN+rVV10": 4.62, "HSE06-D3(BJ)": 5.74}}, {"state": "the path's start", "is": "a minimum", "energy_eV": -1.6, "lengths_Å": {"H101–O124": 1.54, "Nb113–O105": 2.35, "O97–H101": 1.02, "H109–O97": 1.74, "Nb113–O124": 2.05, "O105–H109": 0.99}, "stiff_vibrations_per_cm": [1330, 1381, 1493, 2697, 2991, 3041, 3212], "bonded_neighbours_Å": {"O97": "H101 1.02, Si73 1.61", "H101": "O97 1.02", "O105": "H109 0.99, Si81 1.65, Nb113 2.35", "H109": "O105 0.99", "Nb113": "O116 1.88, O148 1.90, O132 1.91, O140 1.98, O124 2.05, O105 2.35", "O124": "C123 1.43, Nb113 2.05"}, "bader_charges_e": {"O97": -1.55, "H101": 0.72, "O105": -1.51, "H109": 0.71, "Nb113": 2.83, "O124": -1.2, "sum over the atoms from the gas": 0.09}, "gap_eV": {"r²SCAN+rVV10": 4.28, "HSE06-D3(BJ)": 5.4}, "dipole_e_Å": 0.38}, {"state": "saddle 1", "is": "a saddle", "energy_eV": -1.57, "lengths_Å": {"H101–O124": 1.22, "Nb113–O105": 2.3, "O97–H101": 1.18, "H109–O97": 1.65, "Nb113–O124": 2.12, "O105–H109": 1.01}, "angles_deg": {"O97–H101–O124": 166, "Nb113–O124–H101": 118, "O124–Nb113–O105": 79, "H109–O105–Nb113": 104}, "stiff_vibrations_per_cm": [1362, 1392, 1498, 1590, 2879, 3013, 3065], "bonded_neighbours_Å": {"O97": "H101 1.18, Si73 1.59", "H101": "O97 1.18, O124 1.22", "O105": "H109 1.01, Si81 1.65, Nb113 2.30", "H109": "O105 1.01", "Nb113": "O116 1.87, O148 1.89, O132 1.90, O140 1.96, O124 2.12, O105 2.30", "O124": "H101 1.22, C123 1.43, Nb113 2.12"}, "bader_charges_e": {"O97": -1.52, "H101": 0.68, "O105": -1.51, "H109": 0.7, "Nb113": 2.83, "O124": -1.22}, "gap_eV": {"r²SCAN+rVV10": 4.45, "HSE06-D3(BJ)": 5.57}, "dipole_e_Å": 0.64}, {"state": "intermediate 1", "is": "a minimum", "energy_eV": -1.59, "lengths_Å": {"H101–O124": 1.06, "Nb113–O105": 2.24, "O97–H101": 1.41, "H109–O97": 1.49, "Nb113–O124": 2.19, "O105–H109": 1.06}}, {"state": "intermediate 2", "is": "a minimum", "energy_eV": -1.59, "lengths_Å": {"H101–O124": 1.06, "Nb113–O105": 2.24, "O97–H101": 1.41, "H109–O97": 1.49, "Nb113–O124": 2.19, "O105–H109": 1.06}}, {"state": "saddle 2", "is": "a saddle", "energy_eV": -1.58, "lengths_Å": {"H101–O124": 1.04, "Nb113–O105": 2.22, "O97–H101": 1.46, "H109–O97": 1.39, "Nb113–O124": 2.21, "O105–H109": 1.11}, "angles_deg": {"O97–H101–O124": 164, "Nb113–O124–H101": 113, "O124–Nb113–O105": 78, "H109–O105–Nb113": 109}, "stiff_vibrations_per_cm": [1332, 1374, 1496, 1529, 1622, 2457, 3039, 3090], "bonded_neighbours_Å": {"O97": "Si73 1.60", "H101": "O124 1.04", "O105": "H109 1.11, Si81 1.64, Nb113 2.22", "H109": "O105 1.11", "Nb113": "O116 1.87, O148 1.88, O132 1.90, O140 1.95, O124 2.21, O105 2.22", "O124": "H101 1.04, C123 1.44, Nb113 2.21"}, "bader_charges_e": {"O97": -1.51, "H101": 0.7, "O105": -1.5, "H109": 0.68, "Nb113": 2.83, "O124": -1.27}, "gap_eV": {"r²SCAN+rVV10": 4.5, "HSE06-D3(BJ)": 5.61}, "dipole_e_Å": 0.81}, {"state": "the path's end", "is": "a minimum", "energy_eV": -1.96, "lengths_Å": {"H101–O124": 0.98, "Nb113–O105": 2.06, "O97–H101": 1.75, "H109–O97": 0.98, "Nb113–O124": 2.31, "O105–H109": 1.94}, "stiff_vibrations_per_cm": [1370, 1475, 1498, 3054, 3108, 3371, 3446], "bonded_neighbours_Å": {"O97": "H109 0.98, Si73 1.64", "H101": "O124 0.98", "O105": "Si81 1.60, Nb113 2.06", "H109": "O97 0.98", "Nb113": "O148 1.88, O116 1.88, O132 1.91, O140 1.97, O105 2.06, O124 2.31", "O124": "H101 0.98, C123 1.45, Nb113 2.31"}, "bader_charges_e": {"O97": -1.51, "H101": 0.7, "O105": -1.49, "H109": 0.7, "Nb113": 2.85, "O124": -1.26}, "gap_eV": {"r²SCAN+rVV10": 4.5, "HSE06-D3(BJ)": 5.62}, "dipole_e_Å": 0.57}, {"state": "the surface after the step", "is": "a minimum", "lengths_Å": {"Nb113–O105": 1.95, "H109–O97": 0.97, "O105–H109": 2.86}, "stiff_vibrations_per_cm": [3647], "bonded_neighbours_Å": {"O97": "H109 0.97, Si73 1.62", "O105": "Si81 1.60, Nb113 1.95", "H109": "O97 0.97", "Nb113": "O132 1.88, O116 1.88, O148 1.91, O105 1.95, O140 1.97"}, "bader_charges_e": {"O97": -1.48, "O105": -1.44, "H109": 0.67, "Nb113": 2.8}, "gap_eV": {"r²SCAN+rVV10": 4.43, "HSE06-D3(BJ)": 5.55}, "band_edges_from_the_vacuum_eV": {"r²SCAN+rVV10": {"highest_filled": -6.66, "lowest_empty": -2.23}, "HSE06-D3(BJ)": {"highest_filled": -7.46, "lowest_empty": -1.92}}, "dipole_e_Å": 0.69}, {"state": "the leaving gas", "is": "a molecule of C₂H₆O", "lengths_Å": {"H101–O124": 0.96}, "stiff_vibrations_per_cm": [1428, 1511, 2965, 2997, 3808], "bonded_neighbours_Å": {"H101": "O124 0.96", "O124": "H101 0.96, C123 1.43"}, "bader_charges_e": {"H101": 0.61, "O124": -1.18}, "homo_lumo_gap_eV": {"r²SCAN+rVV10": 6.29, "HSE06-D3(BJ)": 6.94}}]}, "structures": {"about": "Positions in Å of the reacting groups and the atoms that hold them, with the vacuum along +z. The slab is periodic in its plane, so two bonded atoms may be printed a cell apart. The minima and saddles are r²SCAN+rVV10's."}, "run_times": ["search for the step's paths with the learned potential PET-MAD and D3(BJ) (153 atoms): 11,376 s on 16 vCPUs (AMD EPYC).", "first guesses at the step's saddles with the learned potential PET-MAD and D3(BJ) (153 atoms): 742 s on 16 vCPUs (AMD EPYC).", "searches for saddles and their ends with a learned potential, and not DFT, 3 runs (153 atoms): 45 to 406 s each on one shared H100.", "relaxations with a learned potential, and not DFT, 2 runs (144 to 153 atoms): 43 to 49 s each on one shared H100.", "checks of the proposed structures with the learned potential PET-MAD and D3(BJ), 2 runs (153 atoms): 207 to 750 s each on 8 vCPUs (AMD EPYC, Intel Xeon).", "search for the lowest product with the learned potential PET-MAD and D3(BJ) (153 atoms): 991 s on 16 vCPUs (AMD EPYC).", "single points of a molecule or a capped cluster in HSE06-D3(BJ), ωB97M-V, r²SCAN+rVV10, in a triple-zeta basis, in PySCF, 2 runs (9 to 12 atoms): 25 to 51 s each on 8 vCPUs (AMD EPYC, Intel Xeon).", "single points of a molecule or a capped cluster in HSE06-D3(BJ), ωB97M-V, r²SCAN+rVV10, in a triple-zeta basis, in PySCF, 2 runs (41 to 44 atoms): 737 to 808 s each on 16 vCPUs (AMD EPYC, Intel Xeon).", "single points of a molecule or a capped cluster in HSE06-D3(BJ), ωB97M-V, r²SCAN+rVV10, in a triple-zeta basis, in PySCF, 4 runs (53 atoms): 550 to 706 s each on 32 vCPUs (AMD EPYC, Intel Xeon)."]}